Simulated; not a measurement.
{"formula": "Ag4Zn2Al5", "space_group": "C2/m", "property": "electric field gradients and quadrupole couplings", "method": {"name": "r²SCAN", "program": "dft", "known_error": "In our tests on 74 crystals, 83 quadrupole couplings of various elements lay typically 10% from the measured ones, and within 25% four times in five, though small ones can be far off."}, "notes": ["The gradients are for atoms at rest. Vzz is the tensor's principal value of largest size. A coupling is the size of eQVzz/h, for the isotope's tabulated quadrupole moment Q (Stone, IAEA, INDC(NDS)-0833, 2021). A site's number counts its element's sites in the structure's order."], "caution": "Some of these results are doubtful; see the notes after them.", "values": {"sites": {"Ag1": {"Vzz_1e21_V_per_m2": 3.87, "asymmetry": 0.73}, "Ag2": {"Vzz_1e21_V_per_m2": 3.7, "asymmetry": 0.95}, "Zn": {"Vzz_1e21_V_per_m2": 1.93, "asymmetry": 0.36, "isotope": "67Zn", "quadrupole_coupling_size_MHz": 5.7, "highest_NQR_line_MHz": 1.67}, "Al1": {"Vzz_1e21_V_per_m2": -1.5, "asymmetry": 0.65, "Vzz_axis": "at 42° to its shortest bond (to Zn)", "isotope": "27Al", "quadrupole_coupling_size_MHz": 5.31, "highest_NQR_line_MHz": 1.49}, "Al2": {"Vzz_1e21_V_per_m2": 1.57, "asymmetry": 0.6, "Vzz_axis": "along b", "isotope": "27Al", "quadrupole_coupling_size_MHz": 5.56, "highest_NQR_line_MHz": 1.57}, "Al3": {"Vzz_1e21_V_per_m2": -2.25, "asymmetry": 0.26, "Vzz_axis": "at 31° to its shortest bond (to Ag)", "isotope": "27Al", "quadrupole_coupling_size_MHz": 7.99, "highest_NQR_line_MHz": 2.37}}}, "structure": {"cell": {"a": 18.208, "b": 3.09, "c": 6.476, "beta": 94.74}, "sites": [["Ag", "4i", 0.2269, 0, 0.8189], ["Ag", "4i", 0.4552, 0, 0.6715], ["Zn", "4i", 0.0827, 0, 0.6737], ["Al", "2a", 0, 0, 0], ["Al", "4i", 0.3162, 0, 0.5152], ["Al", "4i", 0.3682, 0, 0.9787]], "relaxed_in": "r²SCAN", "starting_structure": "a calculated one from the Alexandria database"}, "ground_state": {"method": "r²SCAN", "program": "dft", "energy_above_hull_meV_per_atom": 32, "magnetic_order": "none"}, "notes_on_the_results": {"notes": ["By Löwdin's projections, Al1's p orbital along the axis of Vzz holds 1.09 electrons, and the two across it 0.77 each on average; Al2's p orbital along the axis of Vzz holds 0.73 electrons, and the two across it 0.91 each on average; Al3's p orbital along the axis of Vzz holds 0.93 electrons, and the two across it 0.78 each on average. These counts move charge from anions to cations, so they compare only between sites with like neighbours, and to about 0.03 electron. In our tests such counts followed large changes of a gradient, but not always those of about 10%.", "At Ag1, Ag2 and Zn, a coarser mesh of k-points may change the gradient by up to a quarter, or by 0.04 × 10²¹ V/m² where it is small.", "Where the asymmetry is near 1, Vzz's sign and axis say little."]}, "run_times": {"this_property": ["r²SCAN single point with electric field gradients, 2 runs (11 atoms): 10 s (560 k-points) and 20 s (1,152 k-points) on 16 vCPUs (AMD EPYC).", "r²SCAN single point (11 atoms, 560 k-points): 17 s on 16 vCPUs (AMD EPYC).", "Together these used 13 vCPU-minutes."]}}